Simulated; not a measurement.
{"formula": "EuF2", "space_group": "Fm-3m", "property": "surface energy and work function", "of": {"face": "(1 1 0)", "termination": "half a plane of EuF2, with EuF2 at 2.05 Å beneath it as cut"}, "method": {"name": "r²SCAN on a slab", "program": "dft", "known_error": "In our r²SCAN tests on four faces of Fe and Ni, work functions were 0.25 to 1.0 eV too low, and Fe's mean surface energy matched measurement; other magnets' are untested."}, "notes": ["The slab was started in the crystal's magnetic order, and no other was tried at the face.", "The surface stress is rough: in our test on one face of a metal, it went from 0.8 to 1.9 N/m with the mesh and the thickness.", "The moments are sizes, for each element's outermost atoms, however deep those lie. Each is within a sphere whose radius is about 0.4 of its atom's shortest bond, so a change in that bond at the face changes the value by that alone.", "The cut leaves half of one plane on each side, and a face that ends in a whole plane can have very different values.", "The cut breaks 16.8 Eu–F (2.51 Å) bonds per nm², for the two new faces together.", "The slab is bare and stoichiometric. A learned potential (PET-OMat) chose its cut and starting positions, from which r²SCAN relaxed it. A reconstruction may have been missed, and no other thickness was tried.", "The remaining notes are on the crystal's structure and ground state.", "r²SCAN can make the volume of a compound of divalent Eu 5% too small.", "Going by its formulas, the lowest mixture of competing phases holds more trivalent Eu than the crystal does. r²SCAN binds that ion too weakly, and so puts the crystal too low against that mixture, by up to about 60 meV per atom.", "r²SCAN puts europium's filled 4f states too high, so the real gap may be much wider than r²SCAN's.", "r²SCAN can choose the wrong magnetic order, or give one to a crystal that really has none."], "caution": "Some of these results are doubtful; see the notes after them.", "structure": {"cell": {"a": 5.807}, "sites": [["Eu", "4a", 0, 0, 0], ["F", "8c", 0.25, 0.25, 0.25]], "relaxed_in": "r²SCAN", "starting_structure": "a measured one from the Crystallography Open Database", "slab": {"atoms": 30, "thickness_A": 10.3, "surface_cell": {"a": 4.11, "b": 11.61, "gamma": 90.0}}}, "values": {"surface_energy_J_per_m2": 0.55, "work_function_eV": 1.99, "tensile_surface_stress_averaged_over_directions_N_per_m": 0.6, "outer_atoms_move_out_from_slab_middle_A": {"Eu": -0.16, "F": -0.13}, "moment_within_spheres_of_topmost_atoms_μB": {"Eu": 6.74}, "their_moment_within_spheres_in_the_crystal_μB": {"Eu": 6.78}}, "ground_state": {"method": "r²SCAN", "program": "dft", "energy_above_hull_meV_per_atom": 0, "magnetic_order": "ferromagnetic", "kind_of_order_is_decided_in_this_method": false}, "notes_on_the_results": {"notes": ["Those differ slightly, which adds to the error of any difference between the runs, and can by itself fail a check.", "Another cut of this face gives 0.6 J/m².", "The remaining notes are on the crystal's structure and ground state.", "The magnetic order is undecided, since the lowest states are too close to rank with confidence.", "The gap depends on the order: in r²SCAN and on the same k-points, another state, with opposed spins and no net moment, has a gap of 0.30 eV."]}, "run_times": {"this_property": ["The learned potential PET-OMat, first guess at the structure, which DFT may not use (3 atoms): 13 s on 4 vCPUs (AMD EPYC).", "The learned potential PET-OMat, screening and relaxations of candidate slabs, 3 runs (at most 96 atoms): from 19 s (1 face) to 64 s (7 faces) on 16 vCPUs (AMD EPYC), summing to 1.7 min.", "r²SCAN relaxation in a fixed cell, 4 runs (spin-polarised, cell with vacuum): from 22 s (12 atoms, 81 k-points, 5 steps) to 3.7 min (30 atoms, 36 k-points, 4 steps) on 16 vCPUs (Intel Xeon), summing to 5.6 min.", "r²SCAN single point, 4 runs (spin-polarised): from 35 s (12 atoms, 196 k-points, cell with vacuum) to 75 s (6 atoms, 2,240 k-points) on 16 vCPUs (Intel Xeon), summing to 4.0 min.", "r²SCAN single point, 2 runs (3 atoms, spin-polarised): 45 s (3,920 k-points) and 2.9 min (4,480 k-points) on 4 vCPUs (Intel Xeon).", "r²SCAN single point with band energies (12 atoms, 196 k-points, bands at 16 k-points, spin-polarised, cell with vacuum): 41 s on 16 vCPUs (Intel Xeon).", "r²SCAN single point, 2 runs (spin-polarised, cell with vacuum): 2.5 min (15 atoms, 140 k-points) and 12 min (30 atoms, 70 k-points) on 16 vCPUs (Intel Xeon).", "Together these used 7.4 vCPU-hours.", "These runs were for 4 cuts of its faces together."]}}